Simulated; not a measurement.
{"formula": "PdAuF5", "space_group": "C2/c", "property": "lattice thermal conductivity", "of": {"temperature_K": 300}, "method": {"name": "harmonic phonons by finite displacements in r²SCAN", "program": "Our DFT code for the forces and phonopy 4.13 for the interpolation, with our own scripts for the force constants and sums", "known_error": "In our tests of r²SCAN, 11 of 136 crystals with a measured structure had an imaginary mode, and in 7 crystals whose lowest mode was at 20i to 73i cm⁻¹, VASP's lay within 9 cm⁻¹ of it."}, "notes": ["The values leave out spin–orbit coupling.", "The remaining notes are on the crystal's structure and ground state.", "The ground state's band edges weren't searched for again with spin–orbit coupling, so its gap with that may be too wide. The ground state's two gaps alone don't show whether spin–orbit coupling has inverted the bands.", "With spin–orbit coupling a gap in r²SCAN is usually too narrow, unless the bands are inverted, so it needn't be nearer the real one than the gap without.", "r²SCAN can choose the wrong magnetic order, or give one to a crystal that really has none."], "caution": "Some of these results are doubtful; see the notes after them.", "values": {"conductivity_W_per_m_K": null}, "structure": {"cell": {"a": 6.106, "b": 9.678, "c": 7.62, "beta": 102.6}, "sites": [["Pd", "4a", 0, 0, 0], ["Au", "4e", 0, 0.3608, 0.25], ["F", "4e", 0, 0.925, 0.25], ["F", "8f", 0.0597, 0.1972, 0.4288], ["F", "8f", 0.1737, 0.4792, 0.9238]], "relaxed_in": "r²SCAN", "starting_structure": "a calculated one from the Alexandria database"}, "ground_state": {"method": "r²SCAN", "program": "our DFT code", "energy_above_hull_meV_per_atom": 92, "magnetic_order": "antiferromagnetic"}, "notes_on_the_results": {"notes": ["No conductivity was calculated, since the Boltzmann equation needs every phonon to be real.", "There are imaginary modes at 3 of the 6 wavevectors that were calculated. The lowest calculated mode is 75i cm⁻¹ at Γ. It has 86% of its kinetic energy on F and 14% on Au, and moves the atoms mostly along c. F moves furthest. So the crystal would distort at 0 K, unless zero-point motion prevents it. Heat can make such a structure stable, which harmonic phonons can't show.", "The remaining notes are on the crystal's structure and ground state.", "Without a U, the gap in r²SCAN of a compound with moments on an open d shell can be several times too narrow."]}, "run_times": {"this_property": ["Our DFT code, r²SCAN single point, 107 runs (spin-polarised): from 32 s (28 atoms, 120 k-points) to 3.1 min (56 atoms, 60 k-points) on 16 vCPUs, summing to 2.6 h.", "Our DFT code, PBEsol+U single point, 2 runs (28 atoms, 24 k-points, spin-polarised): 15 to 22 s each on 4 vCPUs.", "Our DFT code, PBEsol+U single point, 2 runs (28 atoms, spin-polarised): 14 s (80 k-points) and 27 s (96 k-points) on 16 vCPUs.", "Our DFT code, PBEsol+U search for the lowest filling of the orbitals (28 atoms, 6 k-points, spin-polarised, light settings): 75 s on 4 vCPUs (Intel Xeon).", "Our DFT code, PBEsol+U relaxation (28 atoms, 40 k-points, spin-polarised, 8 steps): 24 s on 16 vCPUs (AMD EPYC).", "Our DFT code, PBEsol+U single point with band energies, 2 runs (28 atoms, 80 k-points, spin-polarised): 19 s (bands at 17 k-points) and 64 s (bands at 127 k-points) on 16 vCPUs (AMD EPYC).", "Our DFT code, PBEsol+U DFPT permittivity and Born charges with their ground state (28 atoms, 80 k-points, further k-points of its own for the field's response, spin-polarised): 4.4 min on 16 vCPUs (AMD EPYC).", "phonopy, phonon spectrum and thermal properties from given force constants (14 atoms): 4 s on 4 vCPUs (AMD EPYC).", "phonopy, phonon density of states from given force constants (14 atoms): 4 s on 4 vCPUs (Intel Xeon).", "Together these used 44 vCPU-hours."]}}